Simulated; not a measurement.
{"formula": "Ca2Au4InGa3", "space_group": "P-4m2", "property": "orbital make-up of the electronic states", "method": {"name": "r²SCAN, with Löwdin's projections of the states", "program": "our DFT code", "known_error": "In our tests on 61 crystals, our DFT code and VASP agreed within 0.05 eV on a centre and 1 point on a share nine times in ten, but another choice of orbitals often changes a share by 10 to 60% of itself, and typically moves a centre by 0.1 eV, or by 0.3 for an early metal's d and 0.7 for a metal's p."}, "notes": ["Our DFT code projects the states on free atoms' orbitals, made orthogonal by Löwdin's method, and our own script averages over energy, so counts and shares are approximate.", "A shell's centre is the mean energy of the middle 80% of its filled states, over all its element's atoms, and its marks are the means around their 10% and 90% points. Its count includes its share of the bonds, so a formally empty shell has one too.", "Energies are from the Fermi level, and states are counted down to −12 eV, or −17 for In 5s, In 5p, Ga 4s and Ga 4p. A shell may have gaps between its marks, so its centre is a mean and needn't be a level. Weight in a distant band can pull a mark far out, and the centre too.", "Densities of states are of both spins, and are converged to about 5%, except beside narrow peaks and in dips. Those at the Fermi level are averaged over about 0.1 eV, so beside a steep edge they take in its tail.", "The rest of the states lies in shells that aren't named, such as most elements' outer s, or in no orbital, as between the atoms. Most metals' empty p shells aren't projected on, so their neighbours' counts and shares take in part of that weight.", "The empty d shell of Ca is projected on for the shares, and not for the counts.", "The d shell of Ca is wide enough to take in part of the neighbours' states, so its weight at the Fermi level can be too high.", "These states are calculated without spin–orbit coupling, which would split Au 5d and In 5p."], "structure": {"cell": {"a": 4.383, "c": 10.978}, "sites": [["Ca", "2g", 0, 0.5, 0.2401], ["Au", "1a", 0, 0, 0], ["Au", "1b", 0.5, 0.5, 0], ["Au", "2g", 0, 0.5, 0.6481], ["In", "1c", 0.5, 0.5, 0.5], ["Ga", "1d", 0, 0, 0.5], ["Ga", "2g", 0, 0.5, 0.8747]], "relaxed_in": "r²SCAN", "starting_structure": "a calculated one from the Alexandria database"}, "values": {"filled_shells": {"Au 5d": {"electrons_per_atom": 9.6, "centre_eV": -5.13, "lower_mark_eV": -6.3, "upper_mark_eV": -3.9}, "In 5s": {"electrons_per_atom": 1.3, "centre_eV": -5.83, "lower_mark_eV": -9.2, "upper_mark_eV": -1.5}, "In 5p": {"electrons_per_atom": 2.4, "centre_eV": -3.35, "lower_mark_eV": -7.8, "upper_mark_eV": -0.4}, "Ga 4s": {"electrons_per_atom": 1.4, "centre_eV": -6.51, "lower_mark_eV": -9.2, "upper_mark_eV": -1.5}, "Ga 4p": {"electrons_per_atom": 2.6, "centre_eV": -3.15, "lower_mark_eV": -6.7, "upper_mark_eV": -0.4}}, "states_at_the_fermi_level_per_eV_per_atom": 0.4, "mean_states_per_eV_per_atom_in_ranges_from_the_fermi_level": {"−1.5 to 0 eV": 0.39, "−0.3 to 0 eV": 0.41, "0 to 0.3 eV": 0.39, "0 to 1.5 eV": 0.35}, "shares_at_the_fermi_level_percent": {"Ga 4p": 41, "Ca 3d": 20, "In 5p": 11, "Au 5d": 10, "Ga 4s": 4, "In 5s": 1, "the rest": 12}, "states_at_the_fermi_level_per_eV_per_atom_of_its_element": {"Ca 3d": 0.4, "Au 5d": 0.1, "In 5s": 0.054, "In 5p": 0.44, "Ga 4s": 0.057, "Ga 4p": 0.54}}, "ground_state": {"method": "r²SCAN", "program": "our DFT code", "energy_above_hull_meV_per_atom": 8, "magnetic_order": "none"}, "notes_on_the_results": {"notes": ["Within 1.5 eV of the Fermi level the density of states, per eV and atom and averaged over about 0.1 eV, is highest (0.46) at −0.40 eV. Within 1.5 eV of the Fermi level it is lowest (0.30) at +1.15 eV."]}, "run_times": {"this_property": ["Our DFT code, r²SCAN single point with density of states, 2 runs (10 atoms, 256 k-points, 1,350-point k-mesh for the density of states): 31 to 32 s each on 16 vCPUs (AMD EPYC).", "Of these, the runs added for the analysis of the shells (methods run: r²SCAN) used 8.5 vCPU-minutes.", "Of these, the runs added for the analysis of the Fermi level (methods run: r²SCAN) used 8.3 vCPU-minutes.", "A calculation may also rest on runs that weren't added for it."]}}